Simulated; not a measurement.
{"formula": "ErZnAl", "space_group": "P6_3/mmc", "property": "electric field gradients and quadrupole couplings", "method": {"name": "r²SCAN", "program": "our DFT code", "known_error": "In our tests on 74 crystals, 83 quadrupole couplings of various elements lay typically 10% from the measured ones, and within 25% four times in five, though small ones can be far off."}, "notes": ["The gradients are for atoms at rest. Vzz is the tensor's principal value of largest size. A coupling is the size of eQVzz/h, for the isotope's tabulated quadrupole moment Q (Stone, IAEA, INDC(NDS)-0833, 2021).", "In our tests on five metals of lanthanides with 4f in the core, each relaxed in both codes, our DFT code's and VASP's gradients at atoms other than the lanthanide and Pt differed by up to a quarter, and small ones and their asymmetries by more.", "Any hyperfine field from the 4f moments of Er is left out.", "The remaining notes are on the crystal's structure and ground state.", "A real form can lie above another if it is made at high pressure or temperature. DFT can also misrank two forms, as r²SCAN puts rutile above anatase, and hcp Co above bcc.", "Er is calculated as trivalent, with its 4f electrons held in the core, so their moment and levels are left out. Its PAW file is pslibrary's, regenerated with an added f projector that was set by agreement with VASP."], "caution": "Some of these results are doubtful; see the notes after them.", "values": {"sites": {"Er": {"Vzz_1e21_V_per_m2": null}, "Zn": {"Vzz_1e21_V_per_m2": 5.69, "asymmetry": 0.0, "isotope": "67Zn", "quadrupole_coupling_size_MHz": 16.8, "highest_NQR_line_MHz": 5.04}, "Al": {"Vzz_1e21_V_per_m2": 2.36, "asymmetry": 0.0, "Vzz_axis": "along c", "isotope": "27Al", "quadrupole_coupling_size_MHz": 8.38, "highest_NQR_line_MHz": 2.51}}}, "structure": {"cell": {"a": 4.412, "c": 7.1}, "sites": [["Er", "2a", 0, 0, 0], ["Zn", "2c", "1/3", "2/3", 0.25], ["Al", "2d", "1/3", "2/3", 0.75]], "relaxed_in": "r²SCAN", "starting_structure": "a calculated one from the Materials Project"}, "ground_state": {"method": "r²SCAN", "program": "our DFT code", "energy_above_hull_meV_per_atom": 27, "magnetic_order_without_4f_moments": "none"}, "notes_on_the_results": {"notes": ["In 10²¹ V/m², Vzz comes out as −9.0 (asymmetry 0.00) at Er. That isn't given as a value, since the 4f electrons are frozen as a round shell, which leaves out their own gradient.", "By Löwdin's projections, Al's p orbital along the axis of Vzz holds 0.91 electrons, and the two across it 1.00 each on average. These counts move charge from anions to cations, so they compare only between sites with like neighbours, and to about 0.03 electron. In our tests an imbalance of under 0.2 electron followed the gradient poorly.", "At Zn, a coarser mesh of k-points may change the gradient by up to a quarter, or by 0.04 × 10²¹ V/m² where it is small.", "The remaining notes are on the crystal's structure and ground state.", "The crystal lies 27 meV per atom above another structure of this formula, one built by analogy with a form of ErZnGa, in space group P6_3mc."]}, "run_times": {"this_property": ["Our DFT code, r²SCAN single point with electric field gradients (6 atoms, 4,332 k-points): 9 s on 16 vCPUs (AMD EPYC).", "Our DFT code, r²SCAN single point with electric field gradients (6 atoms, 2,025 k-points): 12 s on 4 vCPUs (AMD EPYC).", "Our DFT code, r²SCAN single point (6 atoms, 847 k-points): 17 s on 4 vCPUs (Intel Xeon).", "Together these used 4.3 vCPU-minutes."]}}